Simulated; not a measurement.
{"material": "amorphous Zr₆₇W₂₈Ir₅", "nominal_atomic_percent": {"Ir": 5.0, "W": 28.0, "Zr": 67.0}, "how_its_cells_were_made": "The learned potential PET-MAD-S 1.6 cooled 6 melts of about 100 atoms (starting temperature 2300 to 2700 K) at 19 to 54 K/ps, with its pressure corrected to DFT's, to 45% of their starting temperature, and then to 300 K in a few ps. VASP, in r²SCAN at one k-point, without spin, then relaxed each glass's atoms and volume at 0 K. So fast a quench leaves more disorder than a real glass has, and the composition may really crystallise or unmix.", "cell": "Number 5 of 6. One cell's values scatter about the glass's.", "atoms_in_the_cell": {"Ir": 4, "W": 28, "Zr": 66}, "structure": {"method": "A learned potential's quench, relaxed in r²SCAN by VASP.", "cubic_cell_side_angstrom": 12.672, "positions_angstrom": {"Ir": [[5.43, 0.94, 1.68], [1.39, 10.76, 4.52], [2.69, 6.2, 5.2], [9.0, 11.42, 0.95]], "W": [[4.19, 9.42, 0.52], [7.08, 3.28, 8.61], [11.23, 6.5, 6.16], [11.37, 4.36, 1.57], [9.84, 8.27, 10.21], [3.96, 9.65, 8.5], [9.66, 2.26, 8.6], [9.15, 7.2, 7.66], [9.11, 9.81, 7.98], [2.7, 2.69, 10.64], [1.64, 8.34, 8.73], [5.54, 8.84, 2.91], [2.44, 7.33, 12.67], [4.66, 2.07, 8.24], [1.76, 1.29, 8.01], [4.74, 6.72, 1.25], [7.94, 3.12, 11.16], [2.96, 2.55, 0.59], [3.78, 4.82, 12.24], [11.29, 10.86, 9.46], [2.67, 10.01, 10.78], [5.32, 1.95, 4.57], [11.9, 0.57, 8.11], [11.68, 8.56, 7.99], [6.93, 5.77, 7.3], [8.59, 11.34, 5.71], [9.32, 12.4, 8.15], [2.59, 3.73, 8.2]], "Zr": [[6.6, 5.44, 12.15], [11.54, 11.59, 0.1], [7.46, 3.67, 4.69], [10.15, 1.27, 5.62], [5.11, 6.39, 4.35], [8.63, 10.79, 10.83], [0.29, 1.75, 0.06], [10.47, 3.97, 4.1], [5.0, 4.13, 6.47], [7.15, 8.44, 12.64], [3.14, 1.45, 3.11], [12.25, 9.34, 3.18], [1.0, 8.48, 5.86], [2.05, 5.84, 10.08], [2.66, 8.11, 2.93], [6.07, 11.55, 4.62], [3.47, 12.38, 0.03], [5.42, 3.64, 1.91], [3.78, 12.46, 9.44], [1.37, 11.06, 7.87], [7.08, 0.65, 9.72], [0.94, 12.47, 10.59], [0.79, 4.62, 12.38], [12.66, 8.64, 10.96], [10.45, 11.7, 3.36], [10.49, 1.55, 1.78], [6.31, 11.17, 1.26], [7.16, 1.21, 6.54], [10.37, 0.69, 10.8], [6.38, 11.13, 7.83], [4.46, 7.6, 10.87], [10.61, 3.5, 11.63], [0.01, 2.94, 9.68], [5.33, 2.28, 11.52], [9.56, 4.36, 7.06], [6.9, 8.17, 9.26], [3.65, 11.08, 2.91], [1.41, 10.0, 0.69], [0.76, 12.37, 2.37], [7.8, 0.94, 0.15], [10.05, 8.86, 5.34], [2.65, 4.98, 2.38], [8.54, 3.83, 1.43], [8.19, 9.55, 3.16], [0.46, 2.77, 3.03], [0.05, 7.15, 1.16], [5.05, 4.8, 9.59], [0.99, 5.89, 7.29], [11.45, 5.98, 9.37], [10.31, 6.89, 2.74], [2.46, 3.28, 5.41], [10.28, 9.1, 0.55], [4.0, 9.44, 5.6], [3.71, 0.01, 6.16], [0.3, 5.87, 4.04], [11.45, 11.06, 6.31], [8.53, 5.45, 9.83], [7.81, 0.93, 3.31], [8.41, 6.37, 4.95], [7.34, 6.49, 2.27], [0.64, 0.63, 5.35], [4.09, 6.96, 7.54], [9.92, 6.3, 12.4], [5.56, 10.59, 10.89], [6.91, 8.68, 6.06], [12.37, 3.18, 6.64]]}}, "density": {"method": "The volume that VASP's r²SCAN gave after the learned potential's quench.", "known_error": "Against 31 measured amorphous metals it was 3% high on average, and its root-mean-square error in a change was 9%.", "g_per_cm3": 9.74}, "resistivity": {"method": "Calculated by the Kubo–Greenwood formula, in r²SCAN without spin, by our plane-wave PAW DFT code, at 500 eV on a shifted 3×3×3 mesh. The formula's delta function is broadened to a half-width of 0.1 eV at 1/e of its height. The conductivity is averaged over the axes. The structure is VASP's relaxed one, with no thermal motion, so the temperature enters only by the Fermi function. Spin–orbit coupling, localisation beyond the cell, and a real sample's impurities, voids and surfaces are left out.", "known_error": "It narrowly missed our bar on 93 measured amorphous metals with under 40% of Mn, Fe and Co. It was about 10% low on average, and the root-mean-square error of the logarithm was 26% (32% among films), against 53% for one constant. By a split made afterwards, the 71 that are based on transition metals give 21% against 28%, with 83% of clearly different pairs in the right order, where our bar is 85%. All ten that measure over 300 µΩ cm came out at 0.4 to 0.7 of that. Only one of the 93 held nitrogen, and none was a boride or phosphide of an early transition metal.", "cautions": ["Some of these results are doubtful; see the notes after them."], "at_300_k_microohm_cm": 163.0, "at_other_broadenings_microohm_cm": {"0.05 eV": 180.0, "0.2 eV": 151.0, "0.4 eV": 142.0}, "notes_on_the_results": {"cautions": ["In this cell, Bragg reflections are stronger than in most of our glasses, and such partial order can lower the resistivity.", "In this cell, the program found no broadening at which the conductivity is level at 300 K.", "Among the checked alloys that were calculated at 100 to 200 µΩ cm, one constant did as well as this method (22%), so a small difference from another such alloy may not be real."]}}, "density_of_states": {"method": "Our sums over the same levels, in r²SCAN without spin, by our plane-wave PAW DFT code, each broadened by exp(−x²/s²) with s = 0.15 eV, and counting both spins.", "known_error": "It wasn't checked against measurements. A measured Sommerfeld coefficient is larger than the bare one, by the electrons' coupling to vibrations and spins.", "at_the_fermi_level_per_ev_and_atom": 0.94}, "run_times": ["r²SCAN ground state and Kubo–Greenwood sums in our DFT code (98 atoms): 370 s on 16 vCPUs (AMD EPYC)."]}